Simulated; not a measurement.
{"series": "Permittivity and gap: perovskite CaTiO₃ with 1 M for Ca in 8 formula units, stress-free", "what_changes": "M", "about": "These values are gathered from the members' own records, and the series may have further members that aren't given here. A pair of members is compared in the methods that have both. The methods disagree on it if two put it in opposite orders, each by more than any stated margin, and it's otherwise too close to tell if one is within that margin. Signs are counted likewise. A percentage is null where the mean size is within the margin. Agreement between methods doesn't show that they're right.", "quantities": [{"quantity": "1000 over the mean static permittivity", "methods_and_checks": ["DFT in VASP at 0 K, in small ordered cells, from structures that the learned potential PET-MAD proposed. Each functional has its own relaxations. A ferroelectric cell's permittivity is that of one frozen domain. So a dopant or strain that makes it more polar can lower it here, and yet raise it at room temperature, by bringing the Curie point nearer. No such permittivity has a check against measurements. Of the checks against measurements that bear on such cells, r²SCAN+rVV10 passed 2 and missed 3, as the members' records say. It missed the check of changes with doping and alloying. A doped cell is one arrangement in one shape of cell, either of which can decide the sign of a change. Undoped CaTiO₃'s permittivity in r²SCAN+rVV10 is about 290 to 590 along its axes, against a measured 170 at room temperature (quoted by Železný and others)."], "members": [{"member": "Cd", "note": "By formal charges, its ions' shifts give a polarisation in µC/cm² of 9.7 in r²SCAN+rVV10, 11.6 in PBEsol and 7.5 in the LDA. Its own record lists a doubt.", "r²SCAN+rVV10": 5.4, "PBEsol": 5.1, "LDA": 7.2}, {"member": "Mg", "note": "By formal charges, its ions' shifts give a polarisation in µC/cm² of 12.5 in r²SCAN+rVV10, 13.5 in PBEsol and 8.2 in the LDA. Its own record lists a doubt.", "r²SCAN+rVV10": 6.5, "PBEsol": 5.9, "LDA": 7.4}, {"member": "Pb", "note": "By formal charges, its ions' shifts give a polarisation in µC/cm² of 10.6 in r²SCAN+rVV10, 11.9 in PBEsol and 6.4 in the LDA. Its own record lists a doubt.", "r²SCAN+rVV10": 3.8, "PBEsol": 3.5, "LDA": 4.4}, {"member": "Zn", "note": "By formal charges, its ions' shifts give a polarisation in µC/cm² of 25.5 in r²SCAN+rVV10, 26.6 in PBEsol and 23.5 in the LDA. Its own record lists a doubt.", "r²SCAN+rVV10": 11.6, "PBEsol": 10.6, "LDA": 13.0}], "agreement": {"margin": 0.4, "all methods": {"on_each_member's_sign": {"agree": 4, "disagree": 0}, "on_each_pair's_order": {"agree": 5, "disagree": 0, "too_close_to_tell": 1}}, "PBEsol against r²SCAN+rVV10": {"on_each_member's_sign": {"agree": 4, "disagree": 0}, "on_each_pair's_order": {"agree": 6, "disagree": 0}, "mean_difference": -0.55, "mean_absolute_difference_as_percent_of_the_mean_size": 8.1, "mean_absolute_difference_in_changes_between_members_as_percent_of_their_mean_size": 9.8}, "LDA against r²SCAN+rVV10": {"on_each_member's_sign": {"agree": 4, "disagree": 0}, "on_each_pair's_order": {"agree": 5, "disagree": 0, "too_close_to_tell": 1}, "mean_difference": 1.18, "mean_absolute_difference_as_percent_of_the_mean_size": 17.2, "mean_absolute_difference_in_changes_between_members_as_percent_of_their_mean_size": 16.7}}}, {"quantity": "the permittivity between fields of ±1 MV/cm along the most polarisable axis", "methods_and_checks": ["DFT in VASP at 0 K, in small ordered cells, from structures that the learned potential PET-MAD proposed. Each functional has its own relaxations. Of the checks against measurements that bear on such cells, r²SCAN+rVV10 passed none and missed 1, as the members' records say. A doped cell is one arrangement in one shape of cell, either of which can decide the sign of a change."], "members": [{"member": "Cd", "note": "Its own record lists a doubt.", "r²SCAN+rVV10": 155.0, "PBEsol": 165.0, "LDA": 122.0}, {"member": "Mg", "note": "Its own record lists a doubt.", "r²SCAN+rVV10": 155.0, "PBEsol": 160.0, "LDA": 129.0}, {"member": "Pb", "note": "Its own record lists a doubt.", "r²SCAN+rVV10": 192.0, "PBEsol": 205.0, "LDA": 156.0}, {"member": "Zn", "note": "Its own record lists a doubt.", "r²SCAN+rVV10": 118.0, "PBEsol": 128.0, "LDA": 100.0}], "agreement": {"margin": 4.7, "all methods": {"on_each_member's_sign": {"agree": 4, "disagree": 0}, "on_each_pair's_order": {"agree": 5, "disagree": 1}}, "PBEsol against r²SCAN+rVV10": {"on_each_member's_sign": {"agree": 4, "disagree": 0}, "on_each_pair's_order": {"agree": 5, "disagree": 0, "too_close_to_tell": 1}, "mean_difference": 9.5, "mean_absolute_difference_as_percent_of_the_mean_size": 6.1, "mean_absolute_difference_in_changes_between_members_as_percent_of_their_mean_size": 10.8}, "LDA against r²SCAN+rVV10": {"on_each_member's_sign": {"agree": 4, "disagree": 0}, "on_each_pair's_order": {"agree": 5, "disagree": 0, "too_close_to_tell": 1}, "mean_difference": -28.2, "mean_absolute_difference_as_percent_of_the_mean_size": 18.2, "mean_absolute_difference_in_changes_between_members_as_percent_of_their_mean_size": 27.5}}}, {"quantity": "the gap, in eV", "methods_and_checks": ["DFT in VASP at 0 K, in small ordered cells, from structures that the learned potential PET-MAD proposed. Each functional has its own relaxations, but for the hybrids and any G₀W₀, which are on the r²SCAN+rVV10 structures. Of the checks against measurements that bear on such cells, HSE06 passed 1 and missed none, as the members' records say. A doped cell is one arrangement in one shape of cell, either of which can decide the sign of a change."], "members": [{"member": "Cd", "note": "Its own record lists a doubt.", "r²SCAN+rVV10": 2.86, "PBEsol": 2.48, "LDA": 2.47, "HSE06": 4.02, "dielectric-dependent hybrid": 3.92}, {"member": "Mg", "note": "Its own record lists a doubt.", "r²SCAN+rVV10": 2.81, "PBEsol": 2.43, "LDA": 2.42, "HSE06": 3.97, "dielectric-dependent hybrid": 3.9}, {"member": "Pb", "note": "Its own record lists a doubt.", "r²SCAN+rVV10": 2.17, "PBEsol": 1.84, "LDA": 1.7, "HSE06": 3.08, "dielectric-dependent hybrid": 3.07}, {"member": "Zn", "note": "Its own record lists a doubt.", "r²SCAN+rVV10": 2.85, "PBEsol": 2.47, "LDA": 2.48, "HSE06": 4.04, "dielectric-dependent hybrid": 4.0}], "agreement": {"margin": 0.02, "all methods": {"on_each_member's_sign": {"agree": 4, "disagree": 0}, "on_each_pair's_order": {"agree": 4, "disagree": 0, "too_close_to_tell": 2}}, "PBEsol against r²SCAN+rVV10": {"on_each_member's_sign": {"agree": 4, "disagree": 0}, "on_each_pair's_order": {"agree": 5, "disagree": 0, "too_close_to_tell": 1}, "mean_difference": -0.367, "mean_absolute_difference_as_percent_of_the_mean_size": 13.8, "mean_absolute_difference_in_changes_between_members_as_percent_of_their_mean_size": 7.1}, "LDA against r²SCAN+rVV10": {"on_each_member's_sign": {"agree": 4, "disagree": 0}, "on_each_pair's_order": {"agree": 5, "disagree": 0, "too_close_to_tell": 1}, "mean_difference": -0.405, "mean_absolute_difference_as_percent_of_the_mean_size": 15.2, "mean_absolute_difference_in_changes_between_members_as_percent_of_their_mean_size": 14.2}, "HSE06 against r²SCAN+rVV10": {"on_each_member's_sign": {"agree": 4, "disagree": 0}, "on_each_pair's_order": {"agree": 5, "disagree": 0, "too_close_to_tell": 1}, "mean_difference": 1.1, "mean_absolute_difference_as_percent_of_the_mean_size": 41.3, "mean_absolute_difference_in_changes_between_members_as_percent_of_their_mean_size": 39.8}, "dielectric-dependent hybrid against r²SCAN+rVV10": {"on_each_member's_sign": {"agree": 4, "disagree": 0}, "on_each_pair's_order": {"agree": 4, "disagree": 0, "too_close_to_tell": 2}, "mean_difference": 1.05, "mean_absolute_difference_as_percent_of_the_mean_size": 39.3, "mean_absolute_difference_in_changes_between_members_as_percent_of_their_mean_size": 37.0}}}]}